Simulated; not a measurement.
{"series": "On bare bixbyite In₂O₃(111), one In atom takes 3 of an anionic ligand", "what_changes": "the ligand", "about": "These values are gathered from the members' own records, and the series may have further members that aren't given here. A pair of members is compared in the methods that have both. The methods disagree on it if two put it in opposite orders, each by more than any stated margin, and it's otherwise too close to tell if one is within that margin. Signs are counted likewise. A percentage is null where the mean size is within the margin. Agreement between methods doesn't show that they're right.", "quantities": [{"quantity": "the energy to take up the last ligand from its acid, in eV", "methods_and_checks": ["A model of a step in thermal atomic layer etching. Materials and reagents are varied systematically, so this pair needn't be a known or workable etch. Each value is the energy of its equation's right side less the left, so a large positive one is a very unfavourable step. What isn't in square brackets is a gas. Each gas is the one written molecule, though some would condense or form dimers, as those of Al and Ga do strongly. Plane-wave PAW DFT, with no zero-point terms. Learned potentials proposed the structures, r²SCAN+rVV10 converged them, and any other method is a single point on those. RPBE has no dispersion term, so can put a state that dispersion binds, as it does a large adsorbed molecule, far too high. This sort missed our check against whether acetylacetone etches oxide powders continuously, a little or not at all, which tests only an order. Over 9 cases, the energy of an atom's whole removal from one flat face in r²SCAN+rVV10 put 7 of 20 like pairs (35%) in the measured order, where the mark was 75% and chance gives 50%. So these energies alone don't tell which oxides an acid etches. No other acid was tested. Split afterwards, 4 of 6 pairs of one valence were right, but only 3 of the other 14. The likely reason is that these energies lack the entropy of the gas that is used up, and so favour a metal that takes more ligands. With two or more ligands on the atom, one search alone can miss a far lower form. "], "members": [{"member": "CF₃COO", "note": "[In with 2 CF₃COO, 2 H] + CF₃COOH → [In with 3 CF₃COO, 3 H]. With 2 CF₃COO, 1 of the surface's own O has changed site. That state's energy includes this, on which the methods can differ much. By a learned potential, the surface with 2 CF₃COO on its In atom and 2 H on its O atoms is metastable by about 1.1 eV. Its own record lists a doubt.", "r²SCAN+rVV10": -1.47, "HSE06-D3(BJ)": -1.35, "rev-vdW-DF2": -1.16, "RPBE": -0.41, "ωB97M-V": -1.39}, {"member": "CH₃COO", "note": "[In with 2 CH₃COO, 2 H] + CH₃COOH → [In with 3 CH₃COO, 3 H]. With 2 CH₃COO, 1 of the surface's own O has changed site. That state's energy includes this, on which the methods can differ much. With 3 CH₃COO, 2 of the surface's own O have changed site. That state's energy includes this, on which the methods can differ much. By a learned potential, the surface with 3 CH₃COO on its In atom and 3 H on its O atoms is metastable by about 1.0 eV.", "r²SCAN+rVV10": -1.34, "HSE06-D3(BJ)": -1.17, "rev-vdW-DF2": -0.94, "RPBE": 0.06, "ωB97M-V": -1.37}, {"member": "HCOO", "note": "[In with 2 HCOO, 2 H] + HCOOH → [In with 3 HCOO, 3 H]. With 2 HCOO, 1 of the surface's own O has changed site. That state's energy includes this, on which the methods can differ much. With 3 HCOO, 2 of the surface's own O have changed site. That state's energy includes this, on which the methods can differ much. By a learned potential, the surface with 3 HCOO on its In atom and 3 H on its O atoms is metastable by about 1.1 eV.", "r²SCAN+rVV10": -1.34, "HSE06-D3(BJ)": -1.09, "rev-vdW-DF2": -0.93, "RPBE": 0.03, "ωB97M-V": -1.37}, {"member": "Me₂amd", "note": "[In with 2 Me₂amd, 2 H] + H(Me₂amd) → [In with 3 Me₂amd, 3 H]. Me₂amd is N,N'-dimethylacetamidinate. By a learned potential, the surface with 3 Me₂amd on its In atom and 3 H on its O atoms is metastable by about 1.3 eV.", "r²SCAN+rVV10": -0.82, "HSE06-D3(BJ)": -0.82, "rev-vdW-DF2": -0.59, "RPBE": 0.72}, {"member": "OCH₃", "note": "[In with 2 OCH₃, 2 H] + CH₃OH → [In with 3 OCH₃, 3 H]. With 2 OCH₃, 2 of the surface's own O have changed site. That state's energy includes this, on which the methods can differ much. With 3 OCH₃, 3 of the surface's own O have changed site. That state's energy includes this, on which the methods can differ much. By a learned potential, the surface with 2 OCH₃ on its In atom and 2 H on its O atoms is metastable by about 0.5 eV.", "r²SCAN+rVV10": -0.96, "HSE06-D3(BJ)": -0.83, "rev-vdW-DF2": -0.55, "RPBE": 0.39, "ωB97M-V": -0.96}, {"member": "OiPr", "note": "No reliable value was found."}, {"member": "SCH₃", "note": "No reliable value was found."}, {"member": "acac", "note": "[In with 2 acac, 2 H] + Hacac → [In with 3 acac, 3 H]. With 2 acac, 1 of the surface's own O has changed site. That state's energy includes this, on which the methods can differ much. acac is acetylacetonate. By a learned potential, the surface with 3 acac on its In atom and 3 H on its O atoms is metastable by about 1.5 eV. Its own record lists a doubt.", "r²SCAN+rVV10": -1.21, "HSE06-D3(BJ)": -1.07, "rev-vdW-DF2": -1.01, "RPBE": 0.16, "ωB97M-V": -1.24}, {"member": "dmae", "note": "[In with 2 dmae, 2 H] + Hdmae → [In with 3 dmae, 3 H]. With 2 dmae, 1 of the surface's own O has changed site. That state's energy includes this, on which the methods can differ much. dmae is 2-dimethylaminoethoxide. By a learned potential, the surface with 2 dmae on its In atom and 2 H on its O atoms is metastable by about 1.2 eV. Its own record lists a doubt.", "r²SCAN+rVV10": -0.43, "HSE06-D3(BJ)": -0.35, "rev-vdW-DF2": -0.31, "RPBE": 1.08}, {"member": "hfac", "note": "[In with 2 hfac, 2 H] + Hhfac → [In with 3 hfac, 3 H]. With 2 hfac, a ligand is mainly bonded to a neighbouring In atom. With 3 hfac, the In atom has moved 2.2 Å from its site, and is already partly removed. hfac is hexafluoroacetylacetonate. By a learned potential, the surface with 3 hfac on its In atom and 3 H on its O atoms is metastable by about 1.6 eV. Its own record lists a doubt.", "r²SCAN+rVV10": -1.51, "HSE06-D3(BJ)": -1.24, "ωB97M-V": -1.54}, {"member": "tfac", "note": "[In with 2 tfac, 2 H] + Htfac → [In with 3 tfac, 3 H]. With 3 tfac, the In atom has moved 2.0 Å from its site, and is already partly removed. tfac is trifluoroacetylacetonate. By a learned potential, the surface with 3 tfac on its In atom and 3 H on its O atoms is metastable by about 1.2 eV. Its own record lists a doubt.", "r²SCAN+rVV10": -1.39, "HSE06-D3(BJ)": -1.24, "rev-vdW-DF2": -1.09, "RPBE": 0.24, "ωB97M-V": -1.51}]}, {"quantity": "the energy for the atom to leave with its ligands, in eV", "methods_and_checks": ["A model of a step in thermal atomic layer etching. Materials and reagents are varied systematically, so this pair needn't be a known or workable etch. Each value is the energy of its equation's right side less the left, so a large positive one is a very unfavourable step. What isn't in square brackets is a gas. Each gas is the one written molecule, though some would condense or form dimers, as those of Al and Ga do strongly. Plane-wave PAW DFT, with no zero-point terms. Learned potentials proposed the structures, r²SCAN+rVV10 converged them, and any other method is a single point on those. RPBE has no dispersion term, so can put a state that dispersion binds, as it does a large adsorbed molecule, far too high. This sort missed our check against whether acetylacetone etches oxide powders continuously, a little or not at all, which tests only an order. Over 9 cases, the energy of an atom's whole removal from one flat face in r²SCAN+rVV10 put 7 of 20 like pairs (35%) in the measured order, where the mark was 75% and chance gives 50%. So these energies alone don't tell which oxides an acid etches. No other acid was tested. Split afterwards, 4 of 6 pairs of one valence were right, but only 3 of the other 14. The likely reason is that these energies lack the entropy of the gas that is used up, and so favour a metal that takes more ligands. With two or more ligands on the atom, one search alone can miss a far lower form. "], "members": [{"member": "CF₃COO", "note": "[In with 3 CF₃COO, 3 H] → [vacancy, 3 H] + In(CF₃COO)₃. By a learned potential, the surface with 3 CF₃COO on its In atom and 3 H on its O atoms is metastable by about 1.1 eV. Its own record lists a doubt.", "r²SCAN+rVV10": 4.81, "HSE06-D3(BJ)": 4.58, "rev-vdW-DF2": 3.75, "RPBE": 1.2, "ωB97M-V": 4.99}, {"member": "CH₃COO", "note": "[In with 3 CH₃COO, 3 H] → [vacancy, 3 H] + In(CH₃COO)₃. With 3 CH₃COO, 2 of the surface's own O have changed site. That state's energy includes this, on which the methods can differ much. By a learned potential, the surface with 3 CH₃COO on its In atom and 3 H on its O atoms is metastable by about 1.0 eV.", "r²SCAN+rVV10": 4.4, "HSE06-D3(BJ)": 4.16, "rev-vdW-DF2": 3.32, "ωB97M-V": 4.66}, {"member": "HCOO", "note": "[In with 3 HCOO, 3 H] → [vacancy, 3 H] + In(HCOO)₃. With 3 HCOO, 2 of the surface's own O have changed site. That state's energy includes this, on which the methods can differ much. By a learned potential, the surface with 3 HCOO on its In atom and 3 H on its O atoms is metastable by about 1.1 eV.", "r²SCAN+rVV10": 4.2, "HSE06-D3(BJ)": 3.96, "rev-vdW-DF2": 3.14, "ωB97M-V": 4.43}, {"member": "Me₂amd", "note": "[In with 3 Me₂amd, 3 H] → [vacancy, 3 H] + In(Me₂amd)₃. By a learned potential, the surface with 3 Me₂amd on its In atom and 3 H on its O atoms is metastable by about 1.3 eV.", "r²SCAN+rVV10": 3.46, "HSE06-D3(BJ)": 3.35, "rev-vdW-DF2": 2.61, "RPBE": -0.96}, {"member": "OCH₃", "note": "[In with 3 OCH₃, 3 H] → [vacancy, 3 H] + In(OCH₃)₃. With 3 OCH₃, 3 of the surface's own O have changed site. That state's energy includes this, on which the methods can differ much. By a learned potential, the surface with 3 OCH₃ on its In atom and 3 H on its O atoms is metastable by about 0.2 eV.", "r²SCAN+rVV10": 5.25, "HSE06-D3(BJ)": 4.84, "rev-vdW-DF2": 4.21, "RPBE": 1.9, "ωB97M-V": 5.33}, {"member": "OiPr", "note": "No reliable value was found."}, {"member": "SCH₃", "note": "No reliable value was found."}, {"member": "acac", "note": "[In with 3 acac, 3 H] → [vacancy, 3 H] + In(acac)₃. By a learned potential, the surface with 3 acac on its In atom and 3 H on its O atoms is metastable by about 1.5 eV. Its own record lists a doubt.", "r²SCAN+rVV10": 3.73, "HSE06-D3(BJ)": 3.61, "rev-vdW-DF2": 2.83, "RPBE": -0.67, "ωB97M-V": 3.95}, {"member": "dmae", "note": "[In with 3 dmae, 3 H] → [vacancy, 3 H] + In(dmae)₃. By a learned potential, the surface with 3 dmae on its In atom and 3 H on its O atoms is metastable by about 0.6 eV. Its own record lists a doubt.", "r²SCAN+rVV10": 4.04, "HSE06-D3(BJ)": 3.96, "rev-vdW-DF2": 3.16, "RPBE": -0.17, "ωB97M-V": 4.12}, {"member": "hfac", "note": "[In with 3 hfac, 3 H] → [vacancy, 3 H] + In(hfac)₃. With 3 hfac, the In atom has moved 2.2 Å from its site, and is already partly removed. By a learned potential, the surface with 3 hfac on its In atom and 3 H on its O atoms is metastable by about 1.6 eV. Its own record lists a doubt.", "r²SCAN+rVV10": 4.12, "HSE06-D3(BJ)": 3.64, "rev-vdW-DF2": 2.71, "ωB97M-V": 4.29}, {"member": "tfac", "note": "[In with 3 tfac, 3 H] → [vacancy, 3 H] + In(tfac)₃. With 3 tfac, the In atom has moved 2.0 Å from its site, and is already partly removed. By a learned potential, the surface with 3 tfac on its In atom and 3 H on its O atoms is metastable by about 1.2 eV. Its own record lists a doubt.", "r²SCAN+rVV10": 3.95, "HSE06-D3(BJ)": 3.68, "rev-vdW-DF2": 2.88, "RPBE": -0.78, "ωB97M-V": 4.17}]}, {"quantity": "the energy of the whole removal from this site, in eV", "methods_and_checks": ["A model of a step in thermal atomic layer etching. Materials and reagents are varied systematically, so this pair needn't be a known or workable etch. Each value is the energy of its equation's right side less the left, so a large positive one is a very unfavourable step. What isn't in square brackets is a gas. Each gas is the one written molecule, though some would condense or form dimers, as those of Al and Ga do strongly. Plane-wave PAW DFT, with no zero-point terms. Learned potentials proposed the structures, r²SCAN+rVV10 converged them, and any other method is a single point on those. RPBE has no dispersion term, so can put a state that dispersion binds, as it does a large adsorbed molecule, far too high. This sort missed our check against whether acetylacetone etches oxide powders continuously, a little or not at all, which tests only an order. Over 9 cases, the energy of an atom's whole removal from one flat face in r²SCAN+rVV10 put 7 of 20 like pairs (35%) in the measured order, where the mark was 75% and chance gives 50%. So these energies alone don't tell which oxides an acid etches. No other acid was tested. Split afterwards, 4 of 6 pairs of one valence were right, but only 3 of the other 14. The likely reason is that these energies lack the entropy of the gas that is used up, and so favour a metal that takes more ligands. With two or more ligands on the atom, one search alone can miss a far lower form. "], "members": [{"member": "CF₃COO", "note": "[surface] + 3 CF₃COOH → [vacancy, 3 H] + In(CF₃COO)₃. Its own record lists a doubt.", "r²SCAN+rVV10": -0.83, "HSE06-D3(BJ)": -0.6, "rev-vdW-DF2": -0.65, "RPBE": -0.59, "ωB97M-V": -0.69}, {"member": "CH₃COO", "note": "[surface] + 3 CH₃COOH → [vacancy, 3 H] + In(CH₃COO)₃.", "r²SCAN+rVV10": -1.02, "HSE06-D3(BJ)": -0.8, "RPBE": -0.74, "ωB97M-V": -0.91}, {"member": "HCOO", "note": "[surface] + 3 HCOOH → [vacancy, 3 H] + In(HCOO)₃.", "r²SCAN+rVV10": -0.96, "HSE06-D3(BJ)": -0.72, "rev-vdW-DF2": -0.78, "RPBE": -0.71, "ωB97M-V": -0.82}, {"member": "Me₂amd", "note": "[surface] + 3 H(Me₂amd) → [vacancy, 3 H] + In(Me₂amd)₃.", "r²SCAN+rVV10": -0.04, "HSE06-D3(BJ)": -0.05, "rev-vdW-DF2": 0.02, "RPBE": 0.35, "ωB97M-V": 0.02}, {"member": "OCH₃", "note": "[surface] + 3 CH₃OH → [vacancy, 3 H] + In(OCH₃)₃.", "r²SCAN+rVV10": 1.63, "HSE06-D3(BJ)": 1.67, "rev-vdW-DF2": 1.43, "RPBE": 1.31, "ωB97M-V": 1.69}, {"member": "OiPr", "note": "[surface] + 3 iPrOH → [vacancy, 3 H] + In(OiPr)₃.", "r²SCAN+rVV10": 1.34, "HSE06-D3(BJ)": 1.41, "rev-vdW-DF2": 1.2, "RPBE": 1.32, "ωB97M-V": 1.42}, {"member": "SCH₃", "note": "[surface] + 3 CH₃SH → [vacancy, 3 H] + In(SCH₃)₃.", "r²SCAN+rVV10": -0.44, "HSE06-D3(BJ)": -0.66, "rev-vdW-DF2": -0.53, "RPBE": -0.63, "ωB97M-V": -0.41}, {"member": "acac", "note": "[surface] + 3 Hacac → [vacancy, 3 H] + In(acac)₃. Its own record lists a doubt.", "r²SCAN+rVV10": -1.12, "HSE06-D3(BJ)": -0.94, "rev-vdW-DF2": -0.76, "RPBE": -0.5, "ωB97M-V": -1.2}, {"member": "dmae", "note": "[surface] + 3 Hdmae → [vacancy, 3 H] + In(dmae)₃. Its own record lists a doubt.", "r²SCAN+rVV10": -0.38, "HSE06-D3(BJ)": -0.12, "rev-vdW-DF2": -0.23, "RPBE": 0.75, "ωB97M-V": -0.33}, {"member": "hfac", "note": "[surface] + 3 Hhfac → [vacancy, 3 H] + In(hfac)₃. Its own record lists a doubt.", "r²SCAN+rVV10": -1.48, "HSE06-D3(BJ)": -1.24, "rev-vdW-DF2": -1.09, "RPBE": -0.73, "ωB97M-V": -1.45}, {"member": "tfac", "note": "[surface] + 3 Htfac → [vacancy, 3 H] + In(tfac)₃. Its own record lists a doubt.", "r²SCAN+rVV10": -1.27, "HSE06-D3(BJ)": -1.06, "rev-vdW-DF2": -0.88, "RPBE": -0.5, "ωB97M-V": -1.35}]}, {"quantity": "the energy of the whole removal from the bulk crystal, in eV", "methods_and_checks": ["A model of a step in thermal atomic layer etching. Materials and reagents are varied systematically, so this pair needn't be a known or workable etch. Each value is the energy of its equation's right side less the left, so a large positive one is a very unfavourable step. What isn't in square brackets is a gas. Each gas is the one written molecule, though some would condense or form dimers, as those of Al and Ga do strongly. Plane-wave PAW DFT, with no zero-point terms. Learned potentials proposed the structures, r²SCAN+rVV10 converged them, and any other method is a single point on those. RPBE has no dispersion term, so can put a state that dispersion binds, as it does a large adsorbed molecule, far too high. This sort missed our check against whether acetylacetone etches oxide powders continuously, a little or not at all, which tests only an order. Over 9 cases, the energy of an atom's whole removal from one flat face in r²SCAN+rVV10 put 7 of 20 like pairs (35%) in the measured order, where the mark was 75% and chance gives 50%. So these energies alone don't tell which oxides an acid etches. No other acid was tested. Split afterwards, 4 of 6 pairs of one valence were right, but only 3 of the other 14. The likely reason is that these energies lack the entropy of the gas that is used up, and so favour a metal that takes more ligands. With two or more ligands on the atom, one search alone can miss a far lower form. "], "members": [{"member": "CF₃COO", "note": "[In's share of the crystal] + 3 CF₃COOH → In(CF₃COO)₃ + 1.5 H₂O. Its own record lists a doubt.", "r²SCAN+rVV10": 0.41, "HSE06-D3(BJ)": 0.54, "rev-vdW-DF2": 0.27, "RPBE": -0.27}, {"member": "CH₃COO", "note": "[In's share of the crystal] + 3 CH₃COOH → In(CH₃COO)₃ + 1.5 H₂O.", "r²SCAN+rVV10": 0.21, "HSE06-D3(BJ)": 0.34, "rev-vdW-DF2": 0.08, "RPBE": -0.43, "ωB97M-V": 0.27}, {"member": "HCOO", "note": "[In's share of the crystal] + 3 HCOOH → In(HCOO)₃ + 1.5 H₂O.", "r²SCAN+rVV10": 0.28, "HSE06-D3(BJ)": 0.42, "rev-vdW-DF2": 0.14, "RPBE": -0.4, "ωB97M-V": 0.36}, {"member": "Me₂amd", "note": "[In's share of the crystal] + 3 H(Me₂amd) → In(Me₂amd)₃ + 1.5 H₂O.", "r²SCAN+rVV10": 1.19, "HSE06-D3(BJ)": 1.09, "rev-vdW-DF2": 0.94, "RPBE": 0.67, "ωB97M-V": 1.2}, {"member": "OCH₃", "note": "[In's share of the crystal] + 3 CH₃OH → In(OCH₃)₃ + 1.5 H₂O.", "r²SCAN+rVV10": 2.87, "HSE06-D3(BJ)": 2.81, "rev-vdW-DF2": 2.35, "RPBE": 1.62, "ωB97M-V": 2.87}, {"member": "OiPr", "note": "[In's share of the crystal] + 3 iPrOH → In(OiPr)₃ + 1.5 H₂O.", "r²SCAN+rVV10": 2.58, "HSE06-D3(BJ)": 2.55, "rev-vdW-DF2": 2.12, "RPBE": 1.64, "ωB97M-V": 2.6}, {"member": "SCH₃", "note": "[In's share of the crystal] + 3 CH₃SH → In(SCH₃)₃ + 1.5 H₂O.", "r²SCAN+rVV10": 0.8, "HSE06-D3(BJ)": 0.48, "rev-vdW-DF2": 0.39, "RPBE": -0.32, "ωB97M-V": 0.77}, {"member": "acac", "note": "[In's share of the crystal] + 3 Hacac → In(acac)₃ + 1.5 H₂O. Its own record lists a doubt.", "r²SCAN+rVV10": 0.11, "HSE06-D3(BJ)": 0.2, "rev-vdW-DF2": 0.16, "RPBE": -0.19, "ωB97M-V": -0.02}, {"member": "dmae", "note": "[In's share of the crystal] + 3 Hdmae → In(dmae)₃ + 1.5 H₂O. Its own record lists a doubt.", "r²SCAN+rVV10": 0.86, "HSE06-D3(BJ)": 1.02, "rev-vdW-DF2": 0.69, "RPBE": 1.07, "ωB97M-V": 0.85}, {"member": "hfac", "note": "[In's share of the crystal] + 3 Hhfac → In(hfac)₃ + 1.5 H₂O. Its own record lists a doubt.", "r²SCAN+rVV10": -0.24, "HSE06-D3(BJ)": -0.1, "rev-vdW-DF2": -0.16, "RPBE": -0.42, "ωB97M-V": -0.27}, {"member": "tfac", "note": "[In's share of the crystal] + 3 Htfac → In(tfac)₃ + 1.5 H₂O. Its own record lists a doubt.", "r²SCAN+rVV10": -0.04, "HSE06-D3(BJ)": 0.09, "rev-vdW-DF2": 0.04, "RPBE": -0.18, "ωB97M-V": -0.17}]}]}